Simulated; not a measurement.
{"formula": "TmNiBi", "space_group": "F-43m", "property": "second-order optical susceptibility", "method": {"name": "r²SCAN perturbation theory to third order, for the electrons at low frequency with the ions held", "program": "Our DFT code, with our own scripts for the figures over directions", "known_error": "The error of these figures isn't known, since our tests against measurement counted no such run."}, "notes": ["The response has local fields but no excitons, and keeps r²SCAN's own gap, which is about 0.3 eV on its k-mesh, though a mesh can miss the band edges.", "A direction in square brackets is a lattice vector's.", "If spin–orbit coupling, which this response leaves out, makes the real gap narrower than r²SCAN's is without it, the electrons' response is probably larger, and if it closes or inverts the gap these values don't hold.", "The remaining notes are on the crystal's structure and ground state.", "Tm is calculated as trivalent, with its 4f electrons held in the core, so their moment and levels are left out. Its PAW file is pslibrary's, regenerated with an added f projector that was set by agreement with VASP.", "Tm's empty 4f level may really lie below the conduction band, and narrow the gap.", "Without spin–orbit coupling, the gap in r²SCAN of a compound of Pb, Bi or Po can be far wider than the real one, as it is in PbTe and Bi₂Te₃.", "The ground state's values with spin–orbit coupling are our DFT code's without it, plus the changes that VASP finds in r²SCAN, since our DFT code can't add it with our PAW files that hold 4f electrons in the core."], "caution": "Some of these results are doubtful; see the notes after them.", "values": {"powder_d_pm_per_V": null, "largest_d_with_pump_and_harmonic_polarised_alike_pm_per_V": null}, "structure": {"cell": {"a": 6.37}, "sites": [["Tm", "4a", 0, 0, 0], ["Ni", "4c", 0.25, 0.25, 0.25], ["Bi", "4b", 0.5, 0.5, 0.5]], "relaxed_in": "r²SCAN", "starting_structure": "a calculated one from the Materials Project"}, "ground_state": {"method": "r²SCAN", "program": "our DFT code", "energy_above_hull_meV_per_atom": 0, "magnetic_order_without_4f_moments": "none"}, "notes_on_the_results": {"notes": ["This run failed a check, so its figures are only in these notes, as calculated, and aren't given as values. In r²SCAN the gap is only 0.26 eV, under our limit of 0.3 eV, below which a response of third order may be far off. In r²SCAN the least direct gap is only 0.69 eV, under our limit of 0.7 eV, below which a response of third order depends strongly on the gap, and may not be converged.", "d = χ⁽²⁾/2 in pm/V, with x, y and z along a, b and c: d₁₄ = −1188, and symmetry gives the rest.", "Kurtz and Perry's root mean square over orientations, as for a powder, is 1004 pm/V. With the pump and its harmonic polarised alike, d reaches 1372 pm/V, along [111].", "The electrons' refractive index at low frequency is 4.486. Miller's ratio, the powder's d over the cube of the mean susceptibility of 19.1, is 0.143 pm/V. The run bounds its own numerical error at 4.41 pm/V in an entry of d.", "The remaining notes are on the crystal's structure and ground state.", "The ground state's band edges weren't searched for again with spin–orbit coupling, so its gap with that may be too wide."]}, "run_times": {"this_property": ["Our DFT code, r²SCAN DFPT Raman tensors and χ⁽²⁾ with their ground state (3 atoms, 5×5×5 k-mesh, 8×8×8 non-uniform k-mesh for the field's response in a reduced basis): 2.3 min on 16 vCPUs (AMD EPYC)."]}}